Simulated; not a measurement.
{"formula": "Ba3GaSn3", "space_group": "C2/m", "property": "Bader charges", "method": {"name": "r²SCAN, with Bader's analysis of the density", "program": "our DFT code", "known_error": "In our tests on over 100 crystals, our DFT code's and VASP's mean charges of an element differed by 0.01 e in the median, and by about 0.3 e at most, in perchlorates, where our DFT code's match a calculation with all the electrons."}, "notes": ["Sites are numbered by element in the order of the structure's list, and are given only where an element's atoms differ by 0.05 e or more.", "A Bader charge is not an oxidation state: in a salt it's usually smaller, and in an alloy it also counts how the atoms share the space.", "Our own script averages the atoms' charges, and gives any maximum of the density on a bond between two like atoms of a non-metal or metalloid to those atoms.", "Electrons between the atoms, as in an electride, count as an atom's unless the density has a maximum there.", "The values leave out spin–orbit coupling."], "structure": {"cell": {"a": 12.841, "b": 5.107, "c": 16.22, "beta": 109.98}, "sites": [["Ba", "4i", 0.0215, 0, 0.3895], ["Ba", "4i", 0.1039, 0, 0.9217], ["Ba", "4i", 0.2342, 0, 0.2334], ["Ga", "4i", 0.2794, 0, 0.608], ["Sn", "4i", 0.3297, 0, 0.4532], ["Sn", "4i", 0.3966, 0, 0.9222], ["Sn", "4i", 0.4707, 0, 0.7651]], "relaxed_in": "r²SCAN", "starting_structure": "a calculated one from the Alexandria database"}, "values": {"mean_charges_e": {"Ba": 1.18, "Ga": -0.42, "Sn": -1.04}, "charges_of_unlike_sites_e": {"Sn1": -0.75, "Sn2": -1.17, "Sn3": -1.19}, "mean_basin_volumes_Å3": {"Ba": 31.7, "Ga": 26.8, "Sn": 42.7}}, "ground_state": {"method": "r²SCAN", "program": "our DFT code", "energy_above_hull_meV_per_atom": 46, "magnetic_order": "none"}, "run_times": {"this_property": ["Our DFT code, r²SCAN single point with Bader charges (14 atoms, 200 k-points): 28 s on 16 vCPUs (AMD EPYC)."]}}